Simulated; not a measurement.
{"material": "monolayer MoS₂ on IrTe₂", "family": "contacts to monolayer semiconductors", "design": {"channel": "MoS2", "contact": "IrTe2", "face": null}, "system": "monolayer MoS₂ on IrTe₂", "channel": "MoS₂", "contact": "IrTe₂", "contact_structure": "1T", "contact_face": "(0001)", "method": "One unstrained sheet on a slab of the contact, relaxed in r²SCAN+rVV10 by our DFT code, with 0.1 eV of Gaussian smearing, from a structure that the learned potential PET-MAD had chosen and relaxed. The Fermi level and the electrostatic potential are from r²SCAN+rVV10 single points in our DFT code. The work of separation is from r²SCAN+rVV10 single points on the whole and its two parts, in our DFT code. The free sheet's HSE06 band edges, from our DFT code, with corrections for spin–orbit coupling and the k-mesh from r²SCAN+rVV10 in VASP 6.6.1 (our patched build), are placed by the electrostatic potential at the sheet's innermost atoms. The values are the cells' weighted mean. The contact's top face has distorted and its underside hasn't, so the change in the vacuum level is counted from that top face, with the sheet removed and the contact's atoms left in place. That face's work function is from a single point on each bare slab, in r²SCAN+rVV10 in our DFT code, and wasn't checked against experiment.", "check_against_measurements": {"summary": "Against published spectra of 18 monolayers on clean conductors (such as those of Bruix et al.), hole barriers were 0.20 eV off (root mean square, and 0.64 at worst), and the change from one channel to another 0.13 eV off, while three monolayer transistors' electron barriers (Xing et al. and Liu et al.) were 0.16 to 0.63 eV under the calculated ones. The change from one contact to another is much less sure: in those spectra it was 0.23 eV off, no better than predicting no change (0.20), and in devices, mostly of thicker flakes that were calculated as one sheet, it was 0.34 eV off against 0.42, a gain that rests on one laboratory's series, with only 5 of 14 large calculated changes measured at half their size or more. One more measured contact gave no result, as its relaxation didn't settle. A later comparison, with one spectrum each of MoSSe, WSSe, PtTe₂, phosphorene, arsenene and PbI₂ (such as that of Sakano et al.), was worse: their hole barriers were 0.38 eV off (0.73 for phosphorene), and a change of channel 0.41 eV, against 0.73 for predicting none. Beyond those, only the dichalcogenides of Mo and W, PtSe₂, InSe and GaSe were compared. The other properties, the metallic compounds and most of the other contacts weren't.", "properties": {"electron barrier": {"bar": "missed, with an error of 0.23 eV in a change of contact in spectra, against 0.20 for predicting no change, though it met the bar in devices and, over all the spectra, for a change of channel", "least_change_taken_as_resolved": "0.45 eV"}, "hole barrier": {"bar": "missed, with an error of 0.23 eV in a change of contact in spectra, against 0.20 for predicting no change, though it met the bar in devices and, over all the spectra, for a change of channel", "least_change_taken_as_resolved": "0.45 eV"}}, "failed": {"a barrier's change between two contacts, against spectra": "an error in a change of 0.23 eV, against a bar of 0.40 and 0.20 for predicting no change, though it beat that against devices"}}, "limits": "This is an ideal, clean and static contact to an undoped sheet, unlike a metal that is evaporated straight onto one. The free sheet's edges are moved rigidly, which leaves out the contact's screening of the gap and the mixing of their states. Barriers read from transistors can be far lower. Only pure Fe, Co and Ni have spin, and no charge density wave is looked for, though a contact's free top layer can relax into one. The sheet can shift one thin slab's work function by up to about 0.3 eV.", "definitions": "The electron barrier is the sheet's conduction edge less the Fermi level, and the hole barrier the Fermi level less its valence edge. The spacing is between the two facing planes of atoms. The work of separation parts the two without letting either relax.", "free_sheet": {"structure": "2H", "lattice_A": [3.172, 3.172], "ionisation_energy_eV": 6.305, "electron_affinity_eV": 4.228}, "values": {"electron_barrier_eV": 0.734, "hole_barrier_eV": 1.343, "work_function_of_slab_underside_eV": 5.078, "work_function_of_bare_top_face_eV": 4.978, "vacuum_level_change_on_adding_sheet_eV": -0.005, "rigid_work_of_separation_J_per_m2": 0.342, "spacing_between_outer_planes_A": 3.306}, "cells": [{"contact_thickness": "2 layers", "contact_strains": [0.0125, 0.0125], "area_A2": 165.59, "weight": 0.725, "values": {"electron_barrier_eV": 0.714, "hole_barrier_eV": 1.363, "work_function_of_slab_underside_eV": 5.082, "work_function_of_bare_top_face_eV": 4.999, "vacuum_level_change_on_adding_sheet_eV": -0.045, "rigid_work_of_separation_J_per_m2": 0.358, "spacing_between_outer_planes_A": 3.248}, "largest_force_eV_per_A": 0.013, "structure_from_learned_potential": {"cell_A": [[-1.586, -13.736, 0.0], [11.103, -8.242, 0.0], [0.0, 0.0, 28.475]], "symbols": ["Mo", "S", "S", "Mo", "S", "S", "Mo", "S", "S", "Mo", "S", "S", "Mo", "S", "S", "Mo", "S", "S", "Mo", "S", "S", "Mo", "S", "S", "Mo", "S", "S", "Mo", "S", "S", "Mo", "S", "S", "Mo", "S", "S", "Mo", "S", "S", "Mo", "S", "S", "Mo", "S", "S", "Mo", "S", "S", "Mo", "S", "S", "Mo", "S", "S", "Mo", "S", "S", "Te", "Te", "Te", "Te", "Te", "Te", "Te", "Te", "Te", "Te", "Te", "Te", "Ir", "Ir", "Ir", "Ir", "Ir", "Ir", "Ir", "Ir", "Ir", "Ir", "Ir", "Ir", "Te", "Te", "Te", "Te", "Te", "Te", "Te", "Te", "Te", "Te", "Te", "Te", "Te", "Te", "Te", "Te", "Te", "Te", "Te", "Te", "Te", "Te", "Te", "Te", "Ir", "Ir", "Ir", "Ir", "Ir", "Ir", "Ir", "Ir", "Ir", "Ir", "Ir", "Ir", "Te", "Te", "Te", "Te", "Te", "Te", "Te", "Te", "Te", "Te", "Te", "Te"], "positions_A": [[6.392, -29.152, 19.847], [6.386, -27.319, 21.401], [6.406, -27.317, 18.288], [4.809, -26.402, 19.838], [4.799, -24.583, 21.411], [4.823, -24.558, 18.299], [3.222, -23.655, 19.852], [3.214, -21.828, 21.415], [3.23, -21.82, 18.302], [11.148, -31.894, 19.873], [11.152, -30.056, 21.418], [11.146, -30.071, 18.304], [9.564, -29.15, 19.858], [9.564, -27.319, 21.416], [9.573, -27.312, 18.304], [7.983, -26.403, 19.859], [7.973, -24.586, 21.439], [7.999, -24.553, 18.331], [6.398, -23.657, 19.878], [6.378, -21.832, 21.449], [6.416, -21.82, 18.342], [4.808, -20.912, 19.873], [4.799, -19.074, 21.423], [4.815, -19.086, 18.312], [3.221, -18.161, 19.856], [3.234, -16.329, 21.414], [3.207, -16.322, 18.301], [12.737, -29.149, 19.853], [12.742, -27.32, 21.414], [12.737, -27.313, 18.299], [11.155, -26.4, 19.864], [11.163, -24.58, 21.442], [11.147, -24.551, 18.333], [9.57, -23.654, 19.904], [9.568, -21.826, 21.475], [9.567, -21.816, 18.37], [7.98, -20.91, 19.915], [7.969, -19.063, 21.455], [7.986, -19.096, 18.348], [6.391, -18.164, 19.872], [6.389, -16.317, 21.408], [6.392, -16.345, 18.296], [4.806, -15.412, 19.842], [4.815, -13.582, 21.4], [4.798, -13.574, 18.288], [3.22, -12.661, 19.861], [3.228, -10.832, 21.418], [3.208, -10.828, 18.306], [12.739, -23.651, 19.878], [12.757, -21.823, 21.443], [12.716, -21.811, 18.336], [11.151, -20.904, 19.912], [11.157, -19.061, 21.454], [11.138, -19.086, 18.347], [9.562, -18.162, 19.893], [9.559, -16.311, 21.422], [9.566, -16.349, 18.311], [-0.002, -0.01, 14.968], [-0.793, -6.845, 15.018], [1.592, -3.686, 15.002], [0.818, -10.519, 14.992], [3.172, -7.326, 15.013], [5.562, -4.118, 15.018], [2.41, -14.221, 14.989], [4.751, -11.004, 15.016], [7.105, -7.783, 14.995], [6.347, -14.644, 15.005], [8.688, -11.461, 14.992], [7.934, -18.276, 14.984], [0.278, -15.128, 13.668], [1.054, -8.221, 13.662], [3.455, -5.043, 13.66], [2.651, -11.919, 13.658], [5.0, -8.717, 13.657], [5.817, -19.225, 13.667], [4.255, -15.587, 13.645], [6.583, -12.368, 13.641], [8.964, -9.162, 13.67], [8.206, -15.99, 13.649], [-0.537, -4.569, 13.659], [-1.315, -11.435, 13.677], [0.522, -12.828, 12.328], [1.325, -5.935, 12.318], [3.713, -2.757, 12.311], [2.885, -9.623, 12.314], [5.297, -6.424, 12.318], [6.107, -16.951, 12.3], [4.481, -13.295, 12.29], [6.859, -10.073, 12.307], [9.258, -6.869, 12.332], [8.46, -13.711, 12.293], [-0.268, -2.275, 12.323], [-1.054, -9.15, 12.319], [0.0, 0.0, 9.686], [-0.793, -6.868, 9.686], [1.586, -3.663, 9.686], [0.793, -10.531, 9.686], [3.172, -7.326, 9.686], [5.552, -4.121, 9.686], [2.379, -14.194, 9.686], [4.758, -10.989, 9.686], [7.138, -7.784, 9.686], [6.345, -14.652, 9.686], [8.724, -11.447, 9.686], [7.931, -18.315, 9.686], [0.264, -15.11, 8.367], [1.057, -8.242, 8.367], [3.437, -5.037, 8.367], [2.644, -11.905, 8.367], [5.023, -8.7, 8.367], [5.816, -19.231, 8.367], [4.23, -15.568, 8.367], [6.609, -12.363, 8.367], [8.988, -9.158, 8.367], [8.195, -16.026, 8.367], [-0.529, -4.579, 8.367], [-1.322, -11.447, 8.367], [0.529, -12.821, 7.0], [1.322, -5.952, 7.0], [3.701, -2.747, 7.0], [2.908, -9.616, 7.0], [5.287, -6.41, 7.0], [6.08, -16.942, 7.0], [4.494, -13.279, 7.0], [6.873, -10.073, 7.0], [9.252, -6.868, 7.0], [8.46, -13.736, 7.0], [-0.264, -2.289, 7.0], [-1.057, -9.158, 7.0]]}, "structure_after_dft": {"cell_A": [[-1.586, -13.736, 0.0], [11.103, -8.242, 0.0], [0.0, 0.0, 28.475]], "symbols": ["Mo", "S", "S", "Mo", "S", "S", "Mo", "S", "S", "Mo", "S", "S", "Mo", "S", "S", "Mo", "S", "S", "Mo", "S", "S", "Mo", "S", "S", "Mo", "S", "S", "Mo", "S", "S", "Mo", "S", "S", "Mo", "S", "S", "Mo", "S", "S", "Mo", "S", "S", "Mo", "S", "S", "Mo", "S", "S", "Mo", "S", "S", "Mo", "S", "S", "Mo", "S", "S", "Te", "Te", "Te", "Te", "Te", "Te", "Te", "Te", "Te", "Te", "Te", "Te", "Ir", "Ir", "Ir", "Ir", "Ir", "Ir", "Ir", "Ir", "Ir", "Ir", "Ir", "Ir", "Te", "Te", "Te", "Te", "Te", "Te", "Te", "Te", "Te", "Te", "Te", "Te", "Te", "Te", "Te", "Te", "Te", "Te", "Te", "Te", "Te", "Te", "Te", "Te", "Ir", "Ir", "Ir", "Ir", "Ir", "Ir", "Ir", "Ir", "Ir", "Ir", "Ir", "Ir", "Te", "Te", "Te", "Te", "Te", "Te", "Te", "Te", "Te", "Te", "Te", "Te"], "positions_A": [[6.393, -29.149, 19.788], [6.386, -27.318, 21.341], [6.409, -27.314, 18.225], [4.81, -26.401, 19.776], [4.794, -24.588, 21.357], [4.827, -24.552, 18.242], [3.221, -23.655, 19.796], [3.208, -21.829, 21.357], [3.235, -21.82, 18.241], [11.147, -31.893, 19.829], [11.155, -30.047, 21.36], [11.144, -30.076, 18.244], [9.564, -29.146, 19.801], [9.569, -27.318, 21.359], [9.575, -27.308, 18.243], [7.985, -26.399, 19.805], [7.971, -24.594, 21.4], [8.006, -24.542, 18.292], [6.399, -23.658, 19.838], [6.368, -21.837, 21.415], [6.427, -21.818, 18.308], [4.81, -20.913, 19.826], [4.795, -19.074, 21.372], [4.822, -19.091, 18.258], [3.225, -18.16, 19.797], [3.243, -16.332, 21.358], [3.204, -16.321, 18.243], [12.738, -29.148, 19.791], [12.746, -27.322, 21.352], [12.737, -27.31, 18.234], [11.158, -26.397, 19.811], [11.175, -24.587, 21.401], [11.143, -24.541, 18.292], [9.572, -23.651, 19.88], [9.57, -21.828, 21.458], [9.567, -21.813, 18.357], [7.981, -20.91, 19.899], [7.964, -19.055, 21.424], [7.991, -19.107, 18.319], [6.393, -18.164, 19.827], [6.39, -16.312, 21.352], [6.397, -16.352, 18.237], [4.809, -15.411, 19.782], [4.821, -13.583, 21.341], [4.793, -13.573, 18.225], [3.22, -12.66, 19.811], [3.232, -10.829, 21.366], [3.201, -10.829, 18.252], [12.743, -23.648, 19.836], [12.77, -21.824, 21.407], [12.704, -21.807, 18.299], [11.151, -20.902, 19.894], [11.161, -19.05, 21.423], [11.132, -19.094, 18.317], [9.561, -18.16, 19.861], [9.56, -16.299, 21.372], [9.568, -16.358, 18.259], [-0.003, -0.008, 14.991], [-0.788, -6.854, 15.03], [1.587, -3.684, 15.021], [0.814, -10.522, 15.01], [3.172, -7.324, 15.035], [5.553, -4.122, 15.03], [2.399, -14.216, 15.017], [4.753, -10.996, 15.032], [7.111, -7.778, 15.015], [6.347, -14.648, 15.033], [8.7, -11.455, 15.021], [7.934, -18.289, 15.009], [0.274, -15.127, 13.735], [1.061, -8.228, 13.729], [3.444, -5.044, 13.727], [2.65, -11.92, 13.73], [5.004, -8.708, 13.728], [5.818, -19.225, 13.732], [4.247, -15.581, 13.725], [6.593, -12.365, 13.725], [8.966, -9.16, 13.736], [8.204, -16.003, 13.728], [-0.538, -4.571, 13.729], [-1.314, -11.438, 13.737], [0.528, -12.829, 12.364], [1.319, -5.942, 12.354], [3.71, -2.753, 12.354], [2.897, -9.625, 12.354], [5.293, -6.416, 12.356], [6.096, -16.942, 12.349], [4.492, -13.29, 12.344], [6.861, -10.075, 12.352], [9.256, -6.867, 12.366], [8.454, -13.724, 12.346], [-0.27, -2.282, 12.362], [-1.054, -9.15, 12.358], [0.0, 0.0, 9.728], [-0.793, -6.868, 9.728], [1.586, -3.663, 9.728], [0.793, -10.531, 9.728], [3.172, -7.326, 9.728], [5.552, -4.121, 9.728], [2.379, -14.194, 9.728], [4.758, -10.989, 9.728], [7.138, -7.784, 9.728], [6.345, -14.652, 9.728], [8.724, -11.447, 9.728], [7.931, -18.315, 9.728], [0.264, -15.11, 8.382], [1.057, -8.242, 8.382], [3.437, -5.037, 8.382], [2.644, -11.905, 8.382], [5.023, -8.7, 8.382], [5.816, -19.231, 8.382], [4.23, -15.568, 8.382], [6.609, -12.363, 8.382], [8.988, -9.158, 8.382], [8.195, -16.026, 8.382], [-0.529, -4.579, 8.382], [-1.322, -11.447, 8.382], [0.529, -12.821, 7.042], [1.322, -5.952, 7.042], [3.701, -2.747, 7.042], [2.908, -9.616, 7.042], [5.287, -6.41, 7.042], [6.08, -16.942, 7.042], [4.494, -13.279, 7.042], [6.873, -10.073, 7.042], [9.252, -6.868, 7.042], [8.46, -13.736, 7.042], [-0.264, -2.289, 7.042], [-1.057, -9.158, 7.042]]}}, {"contact_thickness": "2 layers", "contact_strains": [-0.0329, -0.0329], "area_A2": 113.3, "weight": 0.275, "values": {"electron_barrier_eV": 0.788, "hole_barrier_eV": 1.29, "work_function_of_slab_underside_eV": 5.068, "work_function_of_bare_top_face_eV": 4.921, "vacuum_level_change_on_adding_sheet_eV": 0.1, "rigid_work_of_separation_J_per_m2": 0.301, "spacing_between_outer_planes_A": 3.46}, "largest_force_eV_per_A": 0.033, "structure_from_learned_potential": {"cell_A": [[-3.172, 10.989, 0.0], [-7.931, -8.242, 0.0], [0.0, 0.0, 29.236]], "symbols": ["Mo", "S", "S", "Mo", "S", "S", "Mo", "S", "S", "Mo", "S", "S", "Mo", "S", "S", "Mo", "S", "S", "Mo", "S", "S", "Mo", "S", "S", "Mo", "S", "S", "Mo", "S", "S", "Mo", "S", "S", "Mo", "S", "S", "Mo", "S", "S", "Te", "Te", "Te", "Te", "Te", "Te", "Te", "Te", "Te", "Ir", "Ir", "Ir", "Ir", "Ir", "Ir", "Ir", "Ir", "Ir", "Te", "Te", "Te", "Te", "Te", "Te", "Te", "Te", "Te", "Te", "Te", "Te", "Te", "Te", "Te", "Te", "Te", "Te", "Ir", "Ir", "Ir", "Ir", "Ir", "Ir", "Ir", "Ir", "Ir", "Te", "Te", "Te", "Te", "Te", "Te", "Te", "Te", "Te"], "positions_A": [[-13.381, -0.469, 20.655], [-13.374, 1.358, 22.218], [-13.381, 1.372, 19.107], [-14.964, 2.279, 20.674], [-14.962, 4.109, 22.236], [-14.972, 4.116, 19.131], [-16.555, 5.022, 20.684], [-16.557, 6.863, 22.23], [-16.56, 6.846, 19.123], [-11.792, 2.278, 20.658], [-11.79, 4.108, 22.217], [-11.801, 4.115, 19.108], [-13.382, 5.027, 20.67], [-13.381, 6.86, 22.22], [-13.391, 6.857, 19.111], [-14.972, 7.771, 20.664], [-14.969, 9.606, 22.213], [-14.971, 9.599, 19.099], [-10.209, 5.023, 20.656], [-10.21, 6.854, 22.213], [-10.206, 6.858, 19.101], [-11.795, 7.769, 20.657], [-11.801, 9.598, 22.218], [-11.784, 9.602, 19.108], [-13.381, 10.514, 20.654], [-13.385, 12.345, 22.215], [-13.375, 12.347, 19.104], [-7.04, 5.021, 20.664], [-7.036, 6.858, 22.215], [-7.036, 6.853, 19.105], [-8.621, 7.771, 20.66], [-8.621, 9.596, 22.227], [-8.612, 9.611, 19.12], [-10.206, 10.514, 20.673], [-10.215, 12.346, 22.234], [-10.2, 12.344, 19.128], [-11.795, 13.26, 20.667], [-11.8, 15.098, 22.218], [-11.794, 15.086, 19.109], [-2.11, 7.343, 15.64], [-4.719, 4.596, 15.594], [-1.028, 3.661, 15.604], [-7.417, 1.861, 15.571], [-3.679, 0.901, 15.566], [0.002, 0.001, 15.63], [-6.356, -1.847, 15.59], [-5.811, 8.225, 15.63], [-8.455, 5.512, 15.604], [-2.595, 5.214, 14.129], [-5.276, 2.454, 14.127], [-1.543, 1.526, 14.112], [-7.945, -0.311, 14.128], [-4.221, -1.259, 14.126], [-3.702, 8.851, 14.149], [-6.866, -3.982, 14.086], [-6.337, 6.104, 14.122], [-9.024, 3.391, 14.11], [-8.434, -2.431, 12.636], [-3.153, 3.067, 12.683], [-7.403, -6.093, 12.605], [-5.807, 0.302, 12.688], [-2.111, -0.613, 12.672], [-9.523, 1.231, 12.675], [-4.744, -3.373, 12.639], [-4.213, 6.716, 12.675], [-6.877, 3.965, 12.669], [-2.115, 7.326, 9.946], [-4.758, 4.579, 9.946], [-1.057, 3.663, 9.946], [-7.402, 1.832, 9.946], [-3.701, 0.916, 9.946], [0.0, 0.0, 9.946], [-6.345, -1.832, 9.946], [-5.816, 8.242, 9.946], [-8.46, 5.495, 9.946], [-2.644, 5.189, 8.508], [-5.287, 2.442, 8.508], [-1.586, 1.526, 8.508], [-7.931, -0.305, 8.508], [-4.23, -1.221, 8.508], [-3.701, 8.852, 8.508], [-6.873, -3.968, 8.508], [-6.345, 6.105, 8.508], [-8.988, 3.358, 8.508], [-8.46, -2.442, 7.0], [-3.172, 3.052, 7.0], [-7.402, -6.105, 7.0], [-5.816, 0.305, 7.0], [-2.115, -0.61, 7.0], [-9.517, 1.221, 7.0], [-4.758, -3.358, 7.0], [-4.23, 6.716, 7.0], [-6.873, 3.968, 7.0]]}, "structure_after_dft": {"cell_A": [[-3.172, 10.989, 0.0], [-7.931, -8.242, 0.0], [0.0, 0.0, 29.236]], "symbols": ["Mo", "S", "S", "Mo", "S", "S", "Mo", "S", "S", "Mo", "S", "S", "Mo", "S", "S", "Mo", "S", "S", "Mo", "S", "S", "Mo", "S", "S", "Mo", "S", "S", "Mo", "S", "S", "Mo", "S", "S", "Mo", "S", "S", "Mo", "S", "S", "Te", "Te", "Te", "Te", "Te", "Te", "Te", "Te", "Te", "Ir", "Ir", "Ir", "Ir", "Ir", "Ir", "Ir", "Ir", "Ir", "Te", "Te", "Te", "Te", "Te", "Te", "Te", "Te", "Te", "Te", "Te", "Te", "Te", "Te", "Te", "Te", "Te", "Te", "Ir", "Ir", "Ir", "Ir", "Ir", "Ir", "Ir", "Ir", "Ir", "Te", "Te", "Te", "Te", "Te", "Te", "Te", "Te", "Te"], "positions_A": [[-13.397, -0.473, 20.637], [-13.387, 1.353, 22.201], [-13.398, 1.369, 19.088], [-14.979, 2.275, 20.66], [-14.978, 4.102, 22.224], [-14.995, 4.112, 19.117], [-16.574, 5.015, 20.677], [-16.578, 6.858, 22.218], [-16.584, 6.834, 19.111], [-11.808, 2.272, 20.64], [-11.806, 4.103, 22.199], [-11.823, 4.11, 19.086], [-13.402, 5.022, 20.656], [-13.399, 6.857, 22.204], [-13.416, 6.85, 19.093], [-14.994, 7.766, 20.65], [-14.987, 9.601, 22.195], [-14.99, 9.59, 19.076], [-10.227, 5.016, 20.635], [-10.224, 6.847, 22.19], [-10.223, 6.85, 19.074], [-11.813, 7.762, 20.638], [-11.817, 9.587, 22.199], [-11.798, 9.593, 19.087], [-13.398, 10.505, 20.636], [-13.401, 12.334, 22.197], [-13.39, 12.337, 19.083], [-7.06, 5.015, 20.65], [-7.053, 6.854, 22.195], [-7.051, 6.846, 19.082], [-8.636, 7.765, 20.637], [-8.634, 9.587, 22.208], [-8.627, 9.607, 19.095], [-10.221, 10.506, 20.658], [-10.234, 12.334, 22.222], [-10.214, 12.334, 19.111], [-11.811, 13.25, 20.652], [-11.82, 15.089, 22.201], [-11.812, 15.073, 19.09], [-2.1, 7.352, 15.721], [-4.708, 4.582, 15.639], [-1.031, 3.675, 15.683], [-7.484, 1.908, 15.513], [-3.633, 0.925, 15.528], [0.002, 0.007, 15.691], [-6.381, -1.948, 15.522], [-5.816, 8.255, 15.666], [-8.379, 5.527, 15.719], [-2.58, 5.24, 14.222], [-5.288, 2.46, 14.129], [-1.425, 1.577, 14.123], [-7.971, -0.324, 14.14], [-4.232, -1.242, 14.128], [-3.672, 8.853, 14.243], [-6.866, -4.216, 14.101], [-6.311, 6.115, 14.199], [-9.119, 3.564, 14.116], [-8.393, -2.503, 12.744], [-3.136, 3.085, 12.776], [-7.44, -6.121, 12.424], [-5.828, 0.305, 12.73], [-2.089, -0.605, 12.77], [-9.523, 1.291, 12.775], [-4.747, -3.398, 12.733], [-4.19, 6.729, 12.745], [-6.892, 4.002, 12.744], [-2.115, 7.326, 9.911], [-4.758, 4.579, 9.911], [-1.057, 3.663, 9.911], [-7.402, 1.832, 9.911], [-3.701, 0.916, 9.911], [0.0, 0.0, 9.911], [-6.345, -1.832, 9.911], [-5.816, 8.242, 9.911], [-8.46, 5.495, 9.911], [-2.644, 5.189, 8.494], [-5.287, 2.442, 8.494], [-1.586, 1.526, 8.494], [-7.931, -0.305, 8.494], [-4.23, -1.221, 8.494], [-3.701, 8.852, 8.494], [-6.873, -3.968, 8.494], [-6.345, 6.105, 8.494], [-8.988, 3.358, 8.494], [-8.46, -2.442, 6.992], [-3.172, 3.052, 6.992], [-7.402, -6.105, 6.992], [-5.816, 0.305, 6.992], [-2.115, -0.61, 6.992], [-9.517, 1.221, 6.992], [-4.758, -3.358, 6.992], [-4.23, 6.716, 6.992], [-6.873, 3.968, 6.992]]}}], "notes_on_the_results": {"notes": ["in the first cell, the learned potential slid the contact's top layer out of its crystal's stacking, so a second start was made with that slide forbidden; once DFT had relaxed both freely, the second was 13.8 meV/Å² lower in energy, so the second is given", "in the second cell, the contact's top layer has distorted, by up to 0.30 Å, as in a charge density wave that fits this cell or by the sheet's pull, while the slab's bottom was held flat, so the barriers include any change that this makes in the contact"]}, "run_times": ["starting structure from the learned potential PET-MAD, 3 runs (93 to 129 atoms): 30 to 115 s each on 16 vCPUs (AMD EPYC, Intel Xeon).", "r²SCAN+rVV10 relaxation in our DFT code, 2 runs (129 atoms): 700 to 3,623 s each on 60 vCPUs (AMD EPYC, Intel Xeon).", "r²SCAN+rVV10 relaxation in our DFT code (93 atoms): 3,119 s on 16 vCPUs (AMD EPYC).", "r²SCAN+rVV10 single point in our DFT code, 2 runs (93 to 129 atoms): 143 to 168 s each on 60 vCPUs (AMD EPYC, Intel Xeon).", "r²SCAN+rVV10 single points on the whole and its two parts in our DFT code (93 atoms): 289 s on 16 vCPUs (AMD EPYC).", "r²SCAN+rVV10 single points on the whole and its two parts in our DFT code (129 atoms): 951 s on 60 vCPUs (Intel Xeon).", "single point in r²SCAN+rVV10, in our DFT code, 2 runs (54 to 72 atoms): 144 to 406 s each on 16 vCPUs (AMD EPYC, Intel Xeon)."]}